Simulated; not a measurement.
{"material": "amorphous SiO₂/largely crystalline HfO₂ with an oxide layer of 50% Sc and 50% Zr", "family": "dipole layers between amorphous silica and largely crystalline hafnia", "design": {"dopant": "Sc", "codopant": "Zr", "share": 50}, "added_cations_1e14_per_cm2": {"Sc": 3.63, "Zr": 3.63}, "method": "Learned potentials made this structure. NEP89 quenched the two films, and PET-MAD relaxed them, and then, with every mass set to 25 u, melted the middle of the stack at 5000 K, held it at 3200 K for 4.5 ps, cooled it to 1400 K in 9 ps and then to 100 K, and relaxed it. r²SCAN at 500 eV (PAW, Γ point, dipole correction) then relaxed it for up to 12 steps, towards 0.12 eV/Å. Atoms tagged 0 stayed where the potentials put them, and those tagged 2 moved as one body. The undoped stacks' and crystalline oxides' values were calculated beforehand in the DFT code, with the same PAW files. A threshold shift is the vacuum step of a blank, which is the same stack with a layer of HfO₂, less this stack's.", "check_against_measurements": "This method missed its check: for six elements, differences between mean shifts were 0.32 V off, where 0.25 was allowed and predicting no change gives 0.44. That supports a large change's direction, and not its size. The other quantities are unchecked. Measured with Sc alone, in other stacks: −0.05 V for a whole film of its oxide, with fixed charge taken out (Adachi et al., ECS Transactions 11(4), 157, 2007). No measured shift was compared for Zr.", "limits": "There is no silicon channel, gate metal or fixed charge, and the layer was put at the interface by hand. The potentials have no explicit long-range electrostatics. PET-MAD's energies favour large dipoles more than r²SCAN's do, so it probably exaggerates differences between layers. The slab's free faces can set its gap. The melt's height is fixed by an assumed volume for each oxide, which the added thickness mostly repeats.", "note": "This is one small glass. Its step scatters from glass to glass by 0.6 to 1.2 V, depending on the layer, so only the mean of many is a prediction. A state's shares are as the DFT code divides it among the atoms, and another division would give other shares.", "zero_of_the_shifts": "The blank only adds HfO₂ to HfO₂, which should shift nothing, yet its vacuum step lies 0.26 ± 0.05 V from that of the stack with no layer, for an unknown cause. So the zero of these shifts is unsure by about that much, and those from the blank were mostly more negative than the measured ones. This layer's mean shift is negative from the blank and positive from the stack with no layer, so the calculation doesn't show which way it moves a threshold.", "threshold_shift_of_all_cells_V": {"mean": -0.01, "standard_error": 0.059, "cells": 127, "mean_from_the_stack_with_no_layer": 0.251}, "r2SCAN": {"vacuum_step_hafnia_less_silica_eV": -1.436, "slab_gap_eV": 4.232, "highest_filled_state_shares": {"O": 0.95, "Si": 0.0, "Hf": 0.03, "Sc": 0.01, "Zr": 0.01}, "lowest_empty_state_shares": {"O": 0.39, "Si": 0.0, "Hf": 0.6, "Sc": 0.0, "Zr": 0.01}, "threshold_shift_V": 0.085, "largest_force_left_eV_per_angstrom": 0.262, "dopants": {"Sc": {"effective_coordination_number": 4.34, "oxygen_bond_angstrom": 2.039, "share_of_its_oxygens_on_Si": 0.22, "share_of_its_oxygens_on_Hf": 0.61}, "Zr": {"effective_coordination_number": 5.24, "oxygen_bond_angstrom": 2.071, "share_of_its_oxygens_on_Si": 0.37, "share_of_its_oxygens_on_Hf": 0.47}}, "Si_O_Si_bridges": 44, "oxygens_on_one_Si": 8, "O_O_bonds": 0}, "structure_from_the_learned_potentials": {"cell_angstrom": [10.5, 10.5, 29.0], "elements": "O O O O Si O O Si O Si O Si O O O O O Si Si O O Si Si Si O Si O O O Si O O O Si Si O O O Si O Si O O Si O Si O O Si O O O O O Si O O O O O O Si O Si Si O O O Si O O Si O O Hf O O O O O Hf O Hf Hf O O O Hf Hf O Hf Hf O O Hf Hf O O O O O O O O O Hf O O Hf Hf O O O O O O O Hf O O O Hf Hf Hf O Hf Hf O O O Hf O O O Hf O O O Hf O Hf O Hf O O O O Sc O Zr O Sc Sc O Zr O O O Zr O O O O Zr Sc O", "tags": "1110101011001110101010100111111101010000011100000000000110011100111100011122121222121121222221111111221212212122121121211121112222122112211121221111111111111111111111", "positions_angstrom": [[2.634, 5.918, 11.559], [7.809, 8.05, 9.932], [9.17, 0.671, 14.157], [5.884, 2.443, 5.576], [10.311, 1.393, 13.261], [0.564, 1.267, 5.491], [9.744, 2.422, 12.125], [8.22, 1.629, 8.376], [8.888, 5.859, 9.033], [3.771, 5.392, 10.514], [4.979, 0.571, 7.342], [3.121, 4.092, 7.759], [7.26, 7.798, 12.551], [0.588, 9.272, 9.986], [1.377, 8.253, 12.235], [8.508, 2.124, 5.337], [9.304, 9.104, 11.89], [9.2, 8.319, 5.953], [1.404, 8.146, 9.099], [8.0, 7.351, 5.347], [5.663, 0.77, 9.997], [5.835, 0.018, 8.595], [8.414, 7.803, 11.429], [1.862, 1.843, 8.853], [3.276, 1.653, 5.707], [4.378, 7.826, 9.123], [8.557, 2.209, 9.841], [3.146, 5.023, 9.081], [9.438, 6.546, 11.429], [2.083, 6.905, 12.758], [10.383, 4.25, 10.412], [0.807, 6.687, 9.548], [7.012, 6.582, 7.624], [10.071, 5.795, 10.109], [3.934, 6.487, 6.246], [2.93, 8.342, 9.609], [9.583, 1.3, 7.573], [5.411, 6.386, 5.552], [4.66, 1.943, 6.526], [0.157, 7.94, 5.304], [6.974, 6.236, 6.023], [0.666, 0.272, 12.394], [3.141, 1.965, 9.846], [9.943, 2.678, 10.549], [1.915, 0.639, 7.762], [9.534, 1.0, 5.97], [1.792, 3.168, 7.891], [2.84, 7.321, 5.387], [8.152, 7.243, 8.585], [7.395, 0.229, 8.188], [2.162, 9.77, 5.501], [4.149, 7.168, 7.688], [7.429, 4.682, 5.705], [3.195, 5.057, 6.471], [1.643, 8.293, 5.884], [4.498, 1.554, 12.096], [4.799, 6.684, 10.282], [9.048, 9.944, 5.702], [7.467, 2.858, 7.618], [9.449, 3.39, 18.023], [4.465, 4.031, 11.048], [5.462, 0.344, 11.568], [4.41, 3.12, 7.615], [1.981, 0.748, 6.116], [3.611, 2.62, 11.279], [0.589, 1.792, 9.84], [5.48, 8.96, 8.85], [2.308, 3.078, 12.094], [7.337, 3.072, 6.01], [9.196, 7.953, 7.556], [1.437, 8.235, 7.481], [0.414, 9.389, 11.614], [7.564, 0.801, 19.921], [0.425, 8.627, 20.062], [2.302, 0.529, 23.268], [0.55, 6.928, 23.692], [5.692, 9.079, 14.261], [2.306, 9.776, 21.684], [0.632, 0.568, 19.436], [5.803, 9.783, 21.68], [9.301, 0.53, 23.266], [5.803, 7.256, 21.881], [9.224, 10.128, 19.566], [5.802, 0.533, 23.264], [2.254, 8.336, 18.255], [9.366, 8.828, 17.842], [5.802, 2.006, 21.874], [7.519, 2.372, 18.04], [7.554, 8.37, 22.164], [7.553, 4.487, 23.637], [5.802, 5.782, 23.269], [0.554, 3.115, 22.166], [4.054, 4.487, 23.641], [0.661, 3.329, 20.04], [7.333, 4.916, 15.382], [5.357, 9.699, 16.182], [5.884, 8.815, 18.032], [3.952, 5.844, 19.899], [3.237, 5.651, 17.54], [8.867, 5.099, 14.248], [0.553, 4.485, 23.637], [9.303, 7.251, 21.871], [6.032, 0.866, 17.889], [7.556, 6.93, 23.691], [7.578, 8.707, 19.947], [7.553, 3.12, 22.163], [2.303, 7.248, 21.878], [2.346, 2.912, 17.931], [4.051, 8.368, 22.168], [9.581, 4.569, 19.585], [7.553, 9.738, 23.639], [0.551, 9.735, 23.635], [7.544, 3.708, 19.827], [2.303, 1.998, 21.876], [5.551, 3.378, 18.009], [4.12, 8.656, 20.047], [4.051, 6.928, 23.696], [5.58, 4.605, 19.606], [9.304, 2.001, 21.876], [7.991, 6.589, 16.31], [4.037, 3.275, 20.052], [2.463, 4.484, 19.329], [4.052, 3.119, 22.166], [0.423, 7.363, 18.277], [9.008, 6.404, 18.953], [2.242, 9.808, 19.629], [2.302, 5.779, 23.269], [5.802, 4.534, 21.682], [4.052, 1.678, 23.692], [4.054, 9.737, 23.641], [4.131, 1.912, 17.758], [7.552, 1.68, 23.69], [9.3, 9.779, 21.681], [8.965, 0.879, 17.823], [5.894, 10.151, 19.583], [9.304, 4.528, 21.68], [0.552, 1.677, 23.695], [0.475, 6.741, 16.457], [4.13, 7.301, 18.368], [4.332, 7.878, 16.376], [9.302, 5.781, 23.263], [7.436, 3.147, 16.239], [0.554, 8.365, 22.163], [2.305, 4.527, 21.685], [0.863, 5.733, 19.334], [0.649, 2.308, 14.278], [4.773, 9.375, 11.665], [3.819, 6.006, 15.498], [3.389, 7.198, 13.667], [1.522, 3.965, 13.662], [0.701, 0.567, 16.571], [9.833, 6.711, 14.905], [0.476, 1.975, 17.989], [4.061, 0.677, 16.224], [9.539, 10.232, 16.136], [3.83, 0.551, 19.216], [0.968, 6.036, 13.56], [9.348, 8.647, 14.722], [7.59, 7.473, 18.064], [5.595, 5.583, 14.766], [2.894, 4.338, 14.854], [6.864, 0.321, 12.368], [6.06, 6.233, 18.484], [7.676, 9.646, 13.776], [5.15, 7.89, 12.825], [7.363, 10.114, 15.78]]}, "structure_after_r2SCAN": {"cell_angstrom": [10.5, 10.5, 29.0], "elements": "O O O O Si O O Si O Si O Si O O O O O Si Si O O Si Si Si O Si O O O Si O O O Si Si O O O Si O Si O O Si O Si O O Si O O O O O Si O O O O O O Si O Si Si O O O Si O O Si O O Hf O O O O O Hf O Hf Hf O O O Hf Hf O Hf Hf O O Hf Hf O O O O O O O O O Hf O O Hf Hf O O O O O O O Hf O O O Hf Hf Hf O Hf Hf O O O Hf O O O Hf O O O Hf O Hf O Hf O O O O Sc O Zr O Sc Sc O Zr O O O Zr O O O O Zr Sc O", "tags": "1110101011001110101010100111111101010000011100000000000110011100111100011122121222121121222221111111221212212122121121211121112222122112211121221111111111111111111111", "positions_angstrom": [[2.655, 5.955, 11.439], [7.869, 8.063, 9.933], [9.334, 0.447, 14.111], [5.884, 2.443, 5.576], [10.442, 1.259, 13.245], [0.564, 1.267, 5.491], [9.819, 2.308, 12.142], [8.22, 1.629, 8.376], [8.878, 5.845, 9.021], [3.819, 5.381, 10.49], [4.979, 0.571, 7.342], [3.121, 4.092, 7.759], [7.32, 7.731, 12.491], [0.606, 9.176, 9.987], [1.568, 8.256, 12.26], [8.508, 2.124, 5.337], [9.408, 9.026, 11.917], [9.2, 8.319, 5.953], [1.426, 8.076, 9.086], [8.0, 7.351, 5.347], [5.686, 0.788, 9.996], [5.835, 0.018, 8.595], [8.499, 7.758, 11.404], [1.862, 1.843, 8.853], [3.276, 1.653, 5.707], [4.401, 7.814, 9.119], [8.559, 2.174, 9.857], [3.19, 5.021, 9.065], [9.486, 6.482, 11.406], [2.244, 6.86, 12.728], [10.36, 4.192, 10.405], [0.821, 6.607, 9.481], [7.012, 6.582, 7.624], [10.084, 5.734, 10.068], [3.934, 6.487, 6.246], [2.946, 8.292, 9.61], [9.583, 1.3, 7.573], [5.411, 6.386, 5.552], [4.66, 1.943, 6.526], [0.157, 7.94, 5.304], [6.974, 6.236, 6.023], [0.806, 0.21, 12.327], [3.123, 1.987, 9.869], [9.957, 2.615, 10.56], [1.915, 0.639, 7.762], [9.534, 1.0, 5.97], [1.792, 3.168, 7.891], [2.84, 7.321, 5.387], [8.152, 7.243, 8.585], [7.395, 0.229, 8.188], [2.162, 9.77, 5.501], [4.149, 7.168, 7.688], [7.429, 4.682, 5.705], [3.195, 5.057, 6.471], [1.643, 8.293, 5.884], [4.488, 1.578, 12.105], [4.867, 6.67, 10.257], [9.048, 9.944, 5.702], [7.467, 2.858, 7.618], [9.979, 2.994, 17.974], [4.464, 4.026, 11.076], [5.473, 0.383, 11.575], [4.41, 3.12, 7.615], [1.981, 0.748, 6.116], [3.561, 2.645, 11.32], [0.584, 1.74, 9.822], [5.494, 8.958, 8.851], [2.244, 3.125, 12.106], [7.337, 3.072, 6.01], [9.196, 7.953, 7.556], [1.437, 8.235, 7.481], [0.531, 9.302, 11.616], [8.111, 0.389, 19.906], [0.93, 8.239, 20.002], [2.831, 0.126, 23.218], [1.079, 6.525, 23.642], [5.83, 8.965, 14.204], [2.835, 9.373, 21.634], [1.184, 0.144, 19.228], [6.332, 9.38, 21.63], [9.83, 0.128, 23.216], [6.332, 6.853, 21.831], [9.751, 9.741, 19.504], [6.331, 0.13, 23.215], [2.772, 7.932, 18.215], [9.806, 8.461, 17.765], [6.331, 1.603, 21.825], [8.031, 1.991, 18.045], [8.083, 7.967, 22.114], [8.082, 4.085, 23.587], [6.331, 5.38, 23.219], [1.083, 2.713, 22.116], [4.583, 4.084, 23.591], [1.179, 2.966, 20.023], [7.825, 4.397, 15.311], [5.669, 9.322, 16.178], [6.36, 8.422, 17.972], [4.44, 5.417, 19.853], [3.74, 5.215, 17.49], [9.545, 4.596, 14.31], [1.082, 4.083, 23.587], [9.832, 6.848, 21.821], [6.522, 0.52, 17.947], [8.085, 6.527, 23.641], [8.099, 8.297, 19.885], [8.082, 2.717, 22.113], [2.832, 6.846, 21.828], [2.83, 2.492, 17.913], [4.58, 7.965, 22.118], [10.107, 4.179, 19.525], [8.082, 9.335, 23.589], [1.08, 9.332, 23.585], [8.073, 3.309, 19.798], [2.832, 1.596, 21.826], [6.103, 3.036, 17.96], [4.647, 8.216, 20.002], [4.58, 6.526, 23.646], [6.101, 4.226, 19.566], [9.833, 1.599, 21.826], [8.367, 6.112, 16.236], [4.568, 2.844, 19.968], [2.94, 4.066, 19.292], [4.581, 2.716, 22.116], [0.906, 7.011, 18.205], [9.509, 6.008, 18.856], [2.772, 9.399, 19.586], [2.831, 5.376, 23.22], [6.331, 4.131, 21.632], [4.581, 1.276, 23.642], [4.583, 9.334, 23.591], [4.653, 1.557, 17.912], [8.081, 1.277, 23.64], [9.829, 9.376, 21.631], [9.441, 0.49, 17.77], [6.419, 9.735, 19.557], [9.833, 4.125, 21.63], [1.082, 1.274, 23.645], [0.877, 6.563, 16.345], [4.633, 6.868, 18.323], [4.794, 7.427, 16.321], [9.831, 5.379, 23.213], [7.988, 2.687, 16.202], [1.083, 7.962, 22.113], [2.834, 4.125, 21.635], [1.366, 5.327, 19.163], [0.759, 2.114, 14.311], [4.752, 9.427, 11.618], [4.198, 5.573, 15.458], [3.622, 7.008, 13.574], [1.314, 3.925, 13.698], [1.04, 0.157, 16.312], [10.098, 6.495, 14.906], [0.97, 1.539, 17.747], [4.399, 0.286, 16.42], [9.826, 9.876, 16.022], [4.374, 0.145, 19.329], [1.069, 6.058, 13.473], [9.474, 8.364, 14.624], [8.078, 7.094, 18.0], [5.975, 4.9, 14.885], [2.78, 4.315, 14.789], [6.869, 0.281, 12.396], [6.575, 5.871, 18.51], [7.801, 9.535, 13.707], [5.207, 7.92, 12.681], [7.62, 9.824, 15.744]]}, "run_times": ["melt and quench of 2 cells with the learned potential PET-MAD, 64 runs (166 atoms): 2,042 to 5,586 s each on 4 vCPUs (AMD EPYC, Intel Xeon).", "r²SCAN relaxation, 128 runs (166 atoms): 121 to 901 s each on 16 vCPUs (AMD EPYC, Intel Xeon).", "HSE06 single point, 4 runs (166 atoms): 577 to 1,641 s each on 16 vCPUs (AMD EPYC, Intel Xeon)."]}